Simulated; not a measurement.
{"formula": "C18H12F4", "space_group": "P-1", "property": "effective masses", "method": {"name": "r²SCAN+rVV10 without spin–orbit coupling or phonons, as the bare bands' conductivity masses, averaged over each edge's carriers at 300 K", "program": "The DFT code and BoltzTraP2 26.3.1", "known_error": "We have no test on crystals of molecules, whose masses depend strongly on the functional, and whose real carriers often hop as small polarons."}, "notes": ["A carrier's mass is the harmonic mean over directions.", "The distance to the next band is the least at one k-point, among the states within 0.1 eV of the edge.", "Coordinates of k are in the reciprocal axes of the conventional cell."], "caution": "The crystal's structure or ground state is in some doubt; see the notes after the results.", "structure": {"cell": {"a": 6.857, "b": 6.826, "c": 7.645, "alpha": 82.14, "beta": 68.59, "gamma": 83.34}, "sites": [["C", "2i", 0.0111, 0.4618, 0.2257], ["C", "2i", 0.0275, 0.7717, 0.3442], ["C", "2i", 0.1071, 0.2822, 0.1395], ["C", "2i", 0.1241, 0.6004, 0.2626], ["C", "2i", 0.1876, 0.1931, 0.61], ["C", "2i", 0.205, 0.4904, 0.7257], ["C", "2i", 0.3088, 0.3219, 0.6431], ["C", "2i", 0.3085, 0.2102, 0.1077], ["C", "2i", 0.3995, 0.0374, 0.0145], ["H", "2i", 0.0083, 0.2006, 0.0962], ["H", "2i", 0.116, 0.8779, 0.371], ["H", "2i", 0.2927, 0.5737, 0.2239], ["H", "2i", 0.3022, 0.9614, 0.964], ["H", "2i", 0.4095, 0.2849, 0.1545], ["H", "2i", 0.476, 0.29, 0.6094], ["F", "2i", 0.2822, 0.025, 0.5334], ["F", "2i", 0.3207, 0.6153, 0.7629]], "relaxed_in": "r²SCAN+rVV10", "starting_structure": "a measured one from the Crystallography Open Database"}, "values": {"electron_mass_mₑ": 2.3, "electron_masses_by_direction_mₑ": {"at 15° from [1−1−1]": 0.86, "at 19° from c": 10, "at 20° from [110]": 23}, "electron_density_of_states_mass_mₑ": 5.8, "effective_density_of_conduction_states_at_300_K_per_cm3": 3.5e+20, "conduction_bottom_at": "zone-boundary point k = (0, 0.5, 0.5)", "distance_to_the_next_conduction_band_eV": 1.04, "hole_mass_mₑ": 0.84, "hole_masses_by_direction_mₑ": {"at 13° from [1−10]": 0.33, "at 4° from c": 2.5, "at 21° from [11−1]": 10}, "hole_density_of_states_mass_mₑ": 1.8, "effective_density_of_valence_states_at_300_K_per_cm3": 6.2e+19, "valence_top_at": "zone-boundary point k = (0.5, 0, 0.5)", "distance_to_the_next_valence_band_eV": 1.21}, "ground_state": {"method": "r²SCAN+rVV10", "program": "dft", "energy_above_hull_meV_per_atom": 247, "magnetic_order": "none"}, "notes_on_the_results": {"notes": ["The remaining notes are on the crystal's structure and ground state.", "Its volume ends 7% smaller and its cell's b ends 8% shorter than in the measured structure from which it began. The calculation leaves out thermal and zero-point expansion.", "In our tests on crystals of molecules, so narrow a gap in r²SCAN+rVV10 was typically 25 to 40% narrower than HSE06's, which may itself be too narrow."]}, "run_times": {"this_property": ["r²SCAN+rVV10 single point with band energies, 5 runs (34 atoms, 36 k-points): from 11 s (bands at 91 k-points) to 22 s (bands at 320 k-points) on 16 vCPUs, summing to 83 s.", "BoltzTraP2, band interpolation and Boltzmann transport (34 atoms, 2 bands, 619 irreducible k-points): 7 s on 4 vCPUs (AMD EPYC).", "Together these used 23 vCPU-minutes."]}}